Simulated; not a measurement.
{"compound": "Mn(hfac)2(C3H6O)2", "formula": "C16H14F12MnO6", "g_per_mol": 585.2, "ligands_with_charges_guessed_from_their_bond_lengths": {"hfac": "FC(F)(F)C(=O)C=C([O-])C(F)(F)F, bound by 2 O", "C3H6O": "CC(C)=O, bound by 1 O"}, "crystal": "The start is a measured structure (at 173 K, Haitao Zhang et al., 2008, doi:10.1021/ic801320p; COD 4306495). Some of its sites were disordered, and only one of each was kept. As it's used here, it's in C2/c and is made of molecules, with 2 C16H14F12MnO6 in a primitive cell.", "method": "Plane-wave PAW DFT in VASP 6.6.1, at 520 eV, without spin–orbit coupling. rev-vdW-DF2 relaxed the crystal, with its cell and in its starting symmetry unless a mode at Γ proved clearly unstable, and the free molecule. r²SCAN-D4, r²SCAN+rVV10 and, in all but the dearest crystals, PBE0-D4 are single points on those structures. The compound is taken to stay this crystal and to evaporate whole: melting, other crystal forms, the loss of a ligand and decomposition weren't calculated, so a value doesn't show that it can be sublimed. Each molecule is in a cube that keeps it over 9 Å from its images, with a dipole correction. The crystal's k-mesh is 2×2×2 for its energies, in a primitive cell of 8.6×11.9×11.9 Å. PBE0's exact exchange is cut off at 7 Å in both phases. No larger or smaller molecule was tried in the vapour. Every method shares rev-vdW-DF2's harmonic vibrations. The crystal has no thermal expansion or disorder, which overstates the entropy of sublimation and the pressure. The gas is ideal, with one conformer and any mirror image. Above its melting point the real pressure is the liquid's, which is lower. The vibrations come from finite differences, of 0.007 Å in the gas and 0.007 Å in the crystal, in a cell of 196 atoms at one k-point, with Phonopy and no dipole–dipole correction. Imaginary modes count as real, and none as under 8 cm⁻¹. By our own approximation, each group that can turn has a weak further spring, so that its entropy tends to a free rotor's and doesn't grow without limit.", "known_errors": ["In a check against measurements, rev-vdW-DF2 met our marks for enthalpies and temperatures, but missed our mark for changes between like compounds. They're mostly halides, carbonyls, cyclopentadienyls and β-diketonates, with no amide or alkoxide. Some vibrations, single points and gases' shapes were redone after its first scores.", "On 69 measured crystals the enthalpy's mean error was 13% in rev-vdW-DF2, 13% in r²SCAN-D4, 19% in r²SCAN+rVV10 and 11% in PBE0-D4, with biases of +8%, +3%, +17% and +3%. Part of that is the measurements', as two of one compound differ by 13% on average, in the 39 that have several. In rev-vdW-DF2 the change between 92 like pairs was off by 14 kJ/mol (81% of its mean size), with the right sign in 40 of the 53 changes of 10 kJ/mol or more.", "On 29, the kelvins at which a measured pressure is reached were off by 8%, 12%, 8% and 12%, in that order of methods, and the pressures by a mean 1.0, 1.6, 1.0 and 1.7 powers of ten. For the 16 metal-organics, hypothetical packings included, log10 of the calculated pressure over the measured one averaged +1.2, +1.9, +0.1 and +2.4, and 9 M(acac)3's entropies of sublimation were 12 to 20% too high, which r²SCAN+rVV10's high enthalpies offset.", "Hypothetical packings were off by 24% in 25 enthalpies and 15% in 6 temperatures, in rev-vdW-DF2. The worst temperature, ZrBr4's, was off by -44%.", "A second DFT program, our DFT code, repeated 44 early crystals' static energies on the same structures. It differed by a mean 1.5% in r²SCAN+rVV10, but was always lower in rev-vdW-DF2: by 4 to 7% for compounds with carbon, and by up to 18% for halides.", "In small crystals, 680 eV (six tested) or finer grids (five) moved the static energies by 0.6% at most. Another 3 Å on the least vacuum and the mesh's least repeat (eleven) moved them by up to 0.3%, or 2% in SbI3. A larger cell for the vibrations moved six crystals' entropies by up to 1.6%, and their lowest optical modes by up to 7%, but in 39 whose first cell had forces of over 0.04 eV/Å it moved the entropy by up to 6%, and in 17 of those a low mode by 10 to 58%. ", "For a random 30 early molecules of over 35 atoms, a longer search of the gas's shapes, from another seed, gained at most 0.6 kJ/mol (0.3% of the static energy). "], "spin": {"net_unpaired_electrons": "5", "about": "The lowest that was found in r²SCAN, for the molecule in its starting shape. It's held in both phases, with the crystal's molecules parallel.", "others_in_kJ_per_mol_above_it": {"3": 142, "1": 188}}, "sublimation": [{"change": "Mn(hfac)2(C3H6O)2, crystal → Mn(hfac)2(C3H6O)2, gas", "static_energy_kJ_per_mol": {"rev-vdW-DF2": 154.1, "r²SCAN-D4": 151.2, "r²SCAN+rVV10": 179.0, "PBE0-D4": 136.1, "range": "42.9 kJ/mol, 28% of their mean size"}, "enthalpy_at_298_K_kJ_per_mol": {"rev-vdW-DF2": 148.2, "r²SCAN-D4": 145.3, "r²SCAN+rVV10": 173.1, "PBE0-D4": 130.2, "range": "42.9 kJ/mol, 29% of their mean size"}, "entropy_at_298_K_and_1_bar_J_per_mol_K": 324, "zero_point_change_kJ_per_mol": -5.1}], "vapour_pressure_over_the_crystal": {"°C": [25, 75, 125, 175], "log10_Pa": {"r²SCAN-D4": [-3.5, 0.1, 2.8, 4.9], "r²SCAN+rVV10": [-8.4, -0.8, 1.7], "PBE0-D4": [-0.9, 2.4, 4.8, 6.7]}, "K_at_which_it_is_133_Pa_(1_Torr)": {"rev-vdW-DF2": 391, "r²SCAN-D4": 384, "r²SCAN+rVV10": 459, "PBE0-D4": 343, "range": "116 K, 29% of their mean size"}}, "parts_of_the_first_static_energy_kJ_per_mol": {"parting_the_rigid_molecules_in_rev-vdW-DF2": 164.4, "their_relaxing_in_the_gas_in_rev-vdW-DF2": -10.3, "the_D4_term_of_r²SCAN-D4": 79.2, "the_D4_term_of_PBE0-D4": 128.2}, "in_rev-vdW-DF2": {"mean_bonds_Å": {"measured": {"Mn–O": 2.166}, "relaxed_crystal": {"Mn–O": 2.146}, "gas": {"Mn–O": 2.139}}, "crystal": {"stability": "In its first symmetry it had an imaginary mode at Γ, so it was pushed along that and relaxed again. That lowered it by 2.3 kJ/mol, and every value is of this lower form, of which the measured one may be an average.", "density_g_per_cm3": 1.798, "short_contacts_between_molecules_Å": {"F···F": 2.65, "O···H": 2.52, "F···H": 2.51, "Mn···F": 4.25}, "lowest_optical_modes_at_Γ_cm-1": "16 20 21 25 30 34 34 38 38 42 43 44", "space_group": "Cc", "hall_symbol": "C -2yc", "cell_Å_and_degrees": [19.852, 13.034, 8.61, 90.0, 103.94, 90.0], "fractional_sites": "Mn 0.2491 0.7468 0.9866; F 0.3465 0.4305 0.1744; F 0.4554 0.4721 0.1935; F 0.3890 0.4259 0.9615; F 0.9511 0.4314 0.0947; F 0.0257 0.3063 0.0953; F 0.9653 0.3698 0.8677; F 0.0389 0.5686 0.9153; F 0.9701 0.7019 0.9054; F 0.0324 0.6465 0.1368; F 0.6221 0.5700 0.8152; F 0.5558 0.5448 0.9827; F 0.6673 0.5710 0.0743; O 0.2171 0.7224 0.7212; O 0.7823 0.2707 0.2474; O 0.3013 0.6033 0.0157; O 0.8428 0.3059 0.9552; O 0.1515 0.6849 0.9858; O 0.6975 0.3899 0.9481; C 0.9183 0.1654 0.0614; C 0.0819 0.8380 0.9530; C 0.1908 0.6509 0.6312; C 0.8067 0.3429 0.3390; C 0.3666 0.5914 0.0569; C 0.9022 0.2667 0.0116; C 0.0945 0.7322 0.9698; C 0.6352 0.4084 0.9517; C 0.1806 0.5462 0.6928; C 0.1682 0.6678 0.4541; C 0.8156 0.4483 0.2790; C 0.8271 0.3256 0.5160; C 0.3899 0.4800 0.0992; C 0.9618 0.3433 0.0187; C 0.0333 0.6620 0.9805; C 0.6192 0.5238 0.9566; H 0.9725 0.1435 0.1043; H 0.0300 0.8666 0.9495; H 0.2126 0.5352 0.8145; H 0.1912 0.4865 0.6114; H 0.1252 0.5388 0.6938; H 0.1243 0.6181 0.3991; H 0.2120 0.6471 0.4013; H 0.1556 0.7487 0.4261; H 0.7952 0.4543 0.1493; H 0.7898 0.5047 0.3411; H 0.8713 0.4681 0.3118; H 0.8691 0.3775 0.5754; H 0.7817 0.3421 0.5653; H 0.8416 0.2453 0.5436"}, "gas": {"Mn(hfac)2(C3H6O)2": {"search": "The learned potential OrbMol-v2 relaxed 32 shaken starts, with any groups turned, and no other isomer tried. DFT relaxed the shape that it has in the crystal's start, and the potential's lowest. The second ended lower, by 0.6 kJ/mol.", "ligand_atoms_at_bonding_distance": "Mn has 6 O", "dipole_D_in_r²SCAN": 0.71, "symmetry_within_0.3_Å": {"symmetry_number": 1, "is_chiral": true}, "lowest_modes_cm-1": "7i 10 14 16 17 19 20 21 23 31 41 44", "structure_Å": "Mn 0.177 -0.159 -0.086; F -2.095 -4.028 1.568; F -4.055 -3.536 0.711; F -3.282 -2.383 2.416; F -2.217 -1.008 -4.147; F -4.208 -1.110 -3.219; F -3.174 0.818 -3.385; F 3.997 1.430 3.403; F 3.122 -0.567 3.634; F 1.886 1.217 3.991; F 1.477 4.046 -1.259; F 3.536 4.039 -0.491; F 3.058 2.991 -2.362; O -0.694 1.498 1.097; O 1.004 -1.888 -1.220; O -1.137 -1.538 0.800; O -1.237 -0.029 -1.640; O 1.656 -0.272 1.398; O 1.484 1.196 -0.988; C -2.827 -1.672 -0.902; C 2.776 1.801 0.936; C -0.974 1.694 2.290; C 1.317 -2.107 -2.399; C -2.218 -1.991 0.321; C -2.283 -0.727 -1.783; C 2.409 0.699 1.723; C 2.257 1.982 -0.353; C -1.108 3.097 2.801; C -1.199 0.567 3.253; C 1.371 -1.020 -3.430; C 1.637 -3.508 -2.834; C -2.924 -3.001 1.250; C -2.993 -0.501 -3.135; C 2.877 0.686 3.189; C 2.592 3.275 -1.114; H -3.754 -2.171 -1.172; H 3.437 2.556 1.354; H -1.112 3.817 1.975; H -0.251 3.303 3.466; H -2.014 3.203 3.419; H -0.924 0.855 4.277; H -0.665 -0.338 2.942; H -2.280 0.336 3.254; H 1.514 -0.037 -2.966; H 2.145 -1.224 -4.183; H 0.399 -1.009 -3.957; H 2.712 -3.571 -3.073; H 1.395 -4.227 -2.043; H 1.098 -3.755 -3.763"}}}, "doubts": ["Some of these results are doubtful; see the notes after them."], "notes_on_the_results": {"doubts": ["Free Mn(hfac)2(C3H6O)2 has 3 modes under 15 cm⁻¹ in size. Unless it's only a group's turning, such a mode swings too far in the harmonic model, and each may overstate the pressure two to four times."]}, "run_times": ["r²SCAN single point on a molecule, to choose its spin, in VASP, 3 runs (49 atoms): 418 to 659 s each on 16 vCPUs (AMD EPYC).", "rev-vdW-DF2 relaxation of a crystal and its cell in VASP, 2 runs (98 atoms): 5,100 to 5,991 s each on 16 vCPUs (AMD EPYC, Intel Xeon).", "rev-vdW-DF2 force constants of a crystal by finite differences in VASP, 32 runs (196 atoms): 3,587 to 7,388 s each on 16 vCPUs (AMD EPYC, Intel Xeon).", "phonons and free energies from the force constants, in Phonopy, 2 runs (98 atoms): 3 s each on 4 vCPUs (AMD EPYC, Intel Xeon).", "single points on a crystal, up to r²SCAN+rVV10, in VASP (98 atoms): 1,428 s on 16 vCPUs (AMD EPYC).", "single points on a crystal, up to PBE0, in VASP (98 atoms): 17,986 s on 32 vCPUs (AMD EPYC).", "rev-vdW-DF2 single point on a molecule in its crystal's shape, in VASP (49 atoms): 1,086 s on 16 vCPUs (AMD EPYC).", "a search of a molecule's shapes, with the learned potential OrbMol-v2 (49 atoms): 314 s on 8 vCPUs (AMD EPYC).", "rev-vdW-DF2 relaxation of a molecule in VASP, 2 runs (49 atoms): 6,799 to 9,241 s each on 16 vCPUs (Intel Xeon).", "rev-vdW-DF2 force constants of a molecule by finite differences in VASP, 8 runs (49 atoms): 9,049 to 13,550 s each on 16 vCPUs (AMD EPYC, Intel Xeon).", "single points on a molecule, up to r²SCAN+rVV10, in VASP (49 atoms): 7,208 s on 16 vCPUs (Intel Xeon).", "single points on a molecule, up to PBE0, in VASP (49 atoms): 6,512 s on 16 vCPUs (AMD EPYC)."]}